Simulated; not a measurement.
{"formula": "LaRhPdSn", "space_group": "P-6m2", "property": "electric field gradients and quadrupole couplings", "method": {"name": "r²SCAN", "program": "our DFT code", "known_error": "In our tests on 74 crystals, 83 quadrupole couplings of various elements lay typically 10% from the measured ones, and within 25% four times in five, though small ones can be far off."}, "notes": ["The gradients are for atoms at rest. Vzz is the tensor's principal value of largest size. A coupling is the size of eQVzz/h, for the isotope's tabulated quadrupole moment Q (Stone, IAEA, INDC(NDS)-0833, 2021). A site's number counts its element's sites in the structure's order.", "Spin–orbit coupling is left out, which can move the gradients at and beside Sn. In our tests it moved some heavy elements' by next to nothing, and Bi's in Bi₂Se₃ by over half.", "The gradient at Pd is what is left of large parts that cancel. In our repeats of gradients over 0.3 × 10²¹ V/m² that passed our other checks, our DFT code's and VASP's sizes differed by over a quarter at 3 of 36 sites of Pd and 12 of 55 of Pt."], "caution": "Some of these results are doubtful; see the notes after them.", "structure": {"cell": {"a": 4.581, "c": 9.542}, "sites": [["La", "1a", 0, 0, 0], ["La", "1d", "1/3", "2/3", 0.5], ["Rh", "2g", 0, 0, 0.3139], ["Pd", "2h", "1/3", "2/3", 0.1724], ["Sn", "2i", "2/3", "1/3", 0.2583]], "relaxed_in": "r²SCAN", "starting_structure": "a calculated one from the Open Quantum Materials Database"}, "values": {"sites": {"La1": {"Vzz_1e21_V_per_m2": -9.96, "asymmetry": 0.0, "Vzz_axis": "along c (towards a neighbouring Rh)", "isotope": "139La", "quadrupole_coupling_size_MHz": 49.6, "highest_NQR_line_MHz": 10.6}, "La2": {"Vzz_1e21_V_per_m2": -9.61, "asymmetry": 0.0, "Vzz_axis": "along c (towards a neighbouring Pd)", "isotope": "139La", "quadrupole_coupling_size_MHz": 47.9, "highest_NQR_line_MHz": 10.3}, "Rh": {"Vzz_1e21_V_per_m2": 5.14, "asymmetry": 0.0}, "Pd": {"Vzz_1e21_V_per_m2": 4.47, "asymmetry": 0.0, "isotope": "105Pd", "quadrupole_coupling_size_MHz": 71.4, "highest_NQR_line_MHz": 21.4}, "Sn": {"Vzz_1e21_V_per_m2": 16.8, "asymmetry": 0.0}}}, "ground_state": {"method": "r²SCAN", "program": "our DFT code", "energy_above_hull_meV_per_atom": 43, "magnetic_order": "none"}, "notes_on_the_results": {"notes": ["At Rh, Pd and Sn, a coarser mesh of k-points may change the gradient by up to a quarter, or by 0.04 × 10²¹ V/m² where it is small."]}, "run_times": {"this_property": ["Our DFT code, r²SCAN single point with electric field gradients (8 atoms, 2,916 k-points): 25 s on 16 vCPUs (Intel Xeon).", "Our DFT code, r²SCAN single point with electric field gradients (8 atoms, 1,372 k-points): 78 s on 4 vCPUs (Intel Xeon).", "Together these used 12 vCPU-minutes."]}}